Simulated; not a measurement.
{"subject": "Ge with Ti on 0.781% of the Ge sites (3.4×10²⁰ cm⁻³)", "series": ["Dopants on 0.781% of the Ge sites of Ge (3.4×10²⁰ cm⁻³)", "Ti in Ge"], "host": {"name": "Ge", "space_group": "Fd-3m", "conventional_vectors_ang": {"a": [5.676, 0.0, 0.0], "b": [0.0, 5.676, 0.0], "c": [0.0, 0.0, 5.676]}, "about": "Its lattice was relaxed beforehand in our DFT code, with r²SCAN. Its conduction edge is taken at L, whose valleys hold nearly all of its electrons, though at this lattice most of these methods put the valley at Γ a little lower.", "conduction_edge_at": "L", "valence_edge_at": "Γ"}, "cell": {"about": "One neutral dopant in a periodic cell with the undoped lattice, so the dopants form an ordered array, all of them substitutional, with no pairs, clusters or compensating defects. It doesn't show whether so much can be dissolved, or how much of it would be active in a real sample. In particular, one neutral dopant can't form a negative DX centre by taking another's electron.", "formula": "Ge127Ti", "nearest_dopants_apart_ang": 16.1, "vectors_ang": [[0.0, 11.353, 11.353], [11.353, 0.0, 11.353], [11.353, 11.353, 0.0]]}, "structure": {"method": "r²SCAN in VASP 6.6.1 (our patched build), on a k-mesh of 3×3×3, through Γ, with our own optimiser. PBEsol first relaxed 6 starts with no symmetry in a cell of 64 atoms: the dopant on its site, with its neighbours moved out or in, with a bond broken in either of two ways, and shaken. r²SCAN then relaxed the lowest few there, each with the symmetry that it nearly had, and the best once more with no symmetry and a bond stretched. The lowest, and up to three others that might be lower at this concentration, were then relaxed in this cell. A form with less symmetry is taken only if it's lower by about 0.03 eV. In r²SCAN, a dopant whose valence differs from the replaced atom's began with a moment, and unless one is given lost it, or was lower without it. A hybrid's own relaxation, which wasn't run, might trap a carrier that this leaves free.", "site": "Ge site, beside 4 Ge", "point_group": "-43m", "keeps_the_site's_symmetry": true, "dopant's_move_ang": 0.0, "bonds_ang": ["Ge 2.516", "Ge 2.516", "Ge 2.516", "Ge 2.516"], "the_replaced_atom's_bonds_ang": ["Ge 2.458", "Ge 2.458", "Ge 2.458", "Ge 2.458"], "atoms_near_the_dopant_ang": ["Ti 0.000 0.000 0.000", "Ge -1.453 1.453 1.453", "Ge 1.453 -1.453 1.453", "Ge -1.453 -1.453 -1.453", "Ge 1.453 1.453 -1.453", "Ge 2.852 2.852 -0.005", "Ge -2.852 -2.852 -0.005", "Ge 2.852 -0.005 2.852", "Ge 0.005 -2.852 2.852", "Ge -2.852 -0.005 -2.852", "Ge 0.005 2.852 -2.852", "Ge -0.005 2.852 2.852", "Ge -2.852 0.005 2.852", "Ge -2.852 2.852 0.005", "Ge -0.005 -2.852 -2.852", "Ge 2.852 0.005 -2.852", "Ge 2.852 -2.852 0.005"]}, "lattice_strain": {"method": "r²SCAN in VASP 6.6.1 (our patched build): the doped cell's stress, less the undoped cell's and corrected for the plane waves' cutoff and the forces left on its atoms, over the host's stiffness. This is the strain that would free the cell, to first order, averaged over the dopant's orientations. It includes the free carriers' own effect. The bands below are at the undoped lattice, and the gap's further change is the undoped host's under this strain, in r²SCAN.", "known_error": "Against measured lattices, for 17 dopants in Si, Ge, diamond, GaAs, GaSb and two oxides, the median error in the strain over the dopants' density was 0.25 Å³, or 9%, with every sign right, which passed our check. In those oxides, Nb's in SrTiO₃ was 1% too large, and Sn's in In₂O₃ 37% too small. It has no layered host.", "mean_linear_strain_percent": 0.083, "linear_strain_over_the_dopants'_density_ang3": 2.44, "gap's_further_change_eV": -0.008}, "bands": {"method": "Each method is a self-consistent run in VASP 6.6.1 (our patched build) on the structure above, with a Gaussian smearing of 0.08 eV and no spin–orbit coupling. Our own script unfolds its orbitals by projecting them on the host's Bloch states. A doped cell's band edge is where most of the weight of the host's edge state has gone, so the dopant's own states may lie in the gap beyond it. Where the dopant splits degenerate states, an edge or valley is the mean of those that fold onto one k-point of the cell. Changes are from the same cell with no dopant, and an edge's own shift is against the mean potential at the cores of the host's atoms beyond the dopant's neighbours. A share on an atom is that of the weight within all the atoms' spheres. Carriers count as free where over half of their orbital (or 35%, if that gives a whole number of them) lies on the host's few states nearest the edge, or nearly all on its nearest dozen, and the edge itself holds some. Two filled orbitals that share one such state evenly count as one. The plane waves reach 330 eV, with the PAW files Ge_GW and Ti_sv. The array folds host states near the conduction edge onto each other, and the dopant's self-consistent potential mixes them. The scattering potential is the root-mean-square matrix element between those that first become nearly level, about 0.02 eV from the edge and 0.96 Å⁻¹ apart, times the cell's volume. Where a second band is nearly level at the same wavevector, the mean includes the element with it too, which may be zero by symmetry. In the Born approximation the rate of scattering between them goes as its square. It isn't a mobility, and says nothing of scattering between other states. It's left out where the dopant mixes them strongly with further levels. Levels are from the doped cell's valence edge, and their ranges are over the k-points that were run. The dopant's own are the states with over a quarter of their weight on it, within the energies that were looked at.", "known_error": "It missed our check on the differences between one host's dopants. In our tests on F in ZnO and Al in Si, a cutoff of 620 eV with finer grids moved the meta-GGAs' change of gap, Fermi level and mass by at most 1%. For Al in 54 atoms of Si, a finer k-mesh moved HSE06's by 3%, 1% and under 1%. The array's shape matters. For 147 dopants in two shapes of cell, scaled to one concentration, r²SCAN's change of gap differed by a median of 0.012 eV (28% of it), and for one in ten by over 0.04 eV, or more than its own size.", "HSE06, a screened hybrid": {"k_mesh": "2×2×2, through Γ", "spin": "It was run without spin.", "outcome": "It gives no free carriers.", "undoped_gap_eV": 0.736, "gap_change_eV": 0.103, "conduction_edge": {"shift_eV": 0.032, "weight_kept_percent": 94, "on_the_dopant_percent": 0.2, "split_between": [{"shift_eV": 0.015, "weight_percent": 73}, {"shift_eV": 0.13, "weight_percent": 16}]}, "valence_edge": {"shift_eV": -0.071, "weight_kept_percent": 93, "on_the_dopant_percent": 3.4}, "gap_between_the_cell's_filled_and_empty_bands_at_the_k_points_run_eV": 0.777, "next_valleys": [{"band": "conduction", "at": "Γ", "from_the_edge_when_undoped_eV": -0.041, "change_eV": 0.008}, {"band": "conduction", "at": "0.81 of the way from Γ to X", "from_the_edge_when_undoped_eV": 0.322, "change_eV": -0.18}], "scattering_potential_for_electrons_eV_ang3": 90.0, "dopant's_own_levels": [{"shell": "d", "lies": "in the conduction band", "mean_eV": 1.27, "filled_percent": 0, "on_the_dopant_percent": 50}], "energies_looked_at_eV": [-1.0, 2.5], "notes": ["The cell's own gap is narrower than that between these edges, since other states lie between them.", "In this method the undoped conduction band has another state 0.03 eV further into the gap than the edge that is followed, and so a narrower gap than is given."]}, "r²SCAN, a meta-GGA": {"k_mesh": "5×5×5, through Γ", "spin": "It was run without spin.", "outcome": "It gives no free carriers.", "undoped_gap_eV": 0.448, "gap_change_eV": 0.11, "conduction_edge": {"shift_eV": 0.035, "weight_kept_percent": 93, "on_the_dopant_percent": 0.2, "split_between": [{"shift_eV": 0.02, "weight_percent": 72}, {"shift_eV": 0.125, "weight_percent": 16}]}, "valence_edge": {"shift_eV": -0.075, "weight_kept_percent": 92, "on_the_dopant_percent": 4.3}, "gap_between_the_cell's_filled_and_empty_bands_at_the_k_points_run_eV": 0.479, "next_valleys": [{"band": "conduction", "at": "Γ", "from_the_edge_when_undoped_eV": -0.062, "change_eV": 0.006}, {"band": "conduction", "at": "0.81 of the way from Γ to X", "from_the_edge_when_undoped_eV": 0.346, "change_eV": 0.01}], "conduction_band_at_the_level_that_one_electron_for_each_dopant_would_reach": {"slope_over_the_undoped_band's": 0.73, "at_each_pair_of_k_points": [0.73, 0.73], "with_only_the_seven_nearest_put_down_to_the_array": 0.71, "with_the_array's_own_slowing": 0.65, "weight_kept_percent": 87, "on_the_dopant_percent": 12.0, "mostly_in_its_shell": "d", "on_the_replaced_atom_when_undoped_percent": 0.8}, "scattering_potential_for_electrons_eV_ang3": 88.0, "dopant's_own_levels": [{"shell": "d", "lies": "in the conduction band", "mean_eV": 0.79, "range_eV": [0.48, 1.52], "filled_percent": 0, "on_the_dopant_percent": 61}], "energies_looked_at_eV": [-0.9, 2.1], "notes": ["The cell's own gap is narrower than that between these edges, since other states lie between them.", "In this method the undoped conduction band has another state 0.06 eV further into the gap than the edge that is followed, and so a narrower gap than is given."]}, "TASK, a meta-GGA made for band gaps": {"k_mesh": "5×5×5, through Γ", "spin": "It was run without spin.", "outcome": "It gives no free carriers.", "undoped_gap_eV": 0.785, "gap_change_eV": 0.107, "conduction_edge": {"shift_eV": 0.032, "weight_kept_percent": 94, "on_the_dopant_percent": 0.2, "split_between": [{"shift_eV": 0.017, "weight_percent": 72}, {"shift_eV": 0.121, "weight_percent": 17}]}, "valence_edge": {"shift_eV": -0.075, "weight_kept_percent": 93, "on_the_dopant_percent": 4.1}, "gap_between_the_cell's_filled_and_empty_bands_at_the_k_points_run_eV": 0.738, "next_valleys": [{"band": "conduction", "at": "Γ", "from_the_edge_when_undoped_eV": -0.077, "change_eV": 0.009}, {"band": "conduction", "at": "0.81 of the way from Γ to X", "from_the_edge_when_undoped_eV": 0.439, "change_eV": 0.073}], "conduction_band_at_the_level_that_one_electron_for_each_dopant_would_reach": {"slope_over_the_undoped_band's": 0.69, "at_each_pair_of_k_points": [0.69, 0.69], "with_only_the_seven_nearest_put_down_to_the_array": 0.68, "with_the_array's_own_slowing": 0.61, "weight_kept_percent": 86, "on_the_dopant_percent": 14.0, "mostly_in_its_shell": "d", "on_the_replaced_atom_when_undoped_percent": 0.8}, "scattering_potential_for_electrons_eV_ang3": 87.0, "impurity_bands_in_the_gap": [{"mean_eV": 0.81, "range_eV": [0.74, 0.84], "filled_percent": 0, "on_the_dopant_percent": 77, "on_its_neighbours_percent": 4, "can_hold_electrons": 2}], "dopant's_own_levels": [{"shell": "d", "lies": "in the conduction band", "mean_eV": 1.07, "range_eV": [0.74, 1.88], "filled_percent": 0, "on_the_dopant_percent": 64}], "energies_looked_at_eV": [-1.1, 2.5], "notes": ["The cell's own gap is narrower than that between these edges, since other states lie between them.", "In this method the undoped conduction band has another state 0.08 eV further into the gap than the edge that is followed, and so a narrower gap than is given."]}, "LAK, a meta-GGA made for gaps and bonding": {"k_mesh": "5×5×5, through Γ", "spin": "It was run without spin.", "outcome": "It gives no free carriers.", "undoped_gap_eV": 0.754, "gap_change_eV": 0.099, "conduction_edge": {"shift_eV": 0.029, "weight_kept_percent": 94, "on_the_dopant_percent": 0.3, "split_between": [{"shift_eV": 0.015, "weight_percent": 83}, {"shift_eV": 0.138, "weight_percent": 11}]}, "valence_edge": {"shift_eV": -0.07, "weight_kept_percent": 93, "on_the_dopant_percent": 4.1}, "gap_between_the_cell's_filled_and_empty_bands_at_the_k_points_run_eV": 0.684, "next_valleys": [{"band": "conduction", "at": "Γ", "from_the_edge_when_undoped_eV": 0.032, "change_eV": 0.003}, {"band": "conduction", "at": "0.81 of the way from Γ to X", "from_the_edge_when_undoped_eV": 0.3, "change_eV": 0.094}], "scattering_potential_for_electrons_eV_ang3": 83.0, "impurity_bands_in_the_gap": [{"mean_eV": 0.75, "range_eV": [0.68, 0.78], "filled_percent": 0, "on_the_dopant_percent": 75, "on_its_neighbours_percent": 4, "can_hold_electrons": 2}], "dopant's_own_levels": [{"shell": "d", "lies": "in the conduction band", "mean_eV": 0.99, "range_eV": [0.68, 1.46], "filled_percent": 0, "on_the_dopant_percent": 63}], "energies_looked_at_eV": [-0.9, 2.3], "notes": ["The cell's own gap is narrower than that between these edges, since other states lie between them."]}}, "run_times": ["PBEsol relaxation of a doped cell in VASP, 6 runs (64 atoms): 245 to 625 s each on 8 vCPUs (AMD EPYC, Intel Xeon).", "r²SCAN relaxation of a doped cell in VASP, 2 runs (64 atoms): 263 to 1,218 s each on 16 vCPUs (AMD EPYC, Intel Xeon).", "r²SCAN relaxation of a doped cell in VASP, 2 runs (64 to 128 atoms): 773 to 948 s each on 32 vCPUs (AMD EPYC, Intel Xeon).", "r²SCAN stress of the doped cell in VASP (128 atoms): 1,818 s on 32 vCPUs (AMD EPYC).", "r²SCAN stress of the undoped cell in VASP (128 atoms): 1,614 s on 32 vCPUs (Intel Xeon).", "r²SCAN bands of the doped cell in VASP (128 atoms): 978 s on 32 vCPUs (AMD EPYC).", "r²SCAN bands of the undoped cell in VASP (128 atoms): 1,692 s on 32 vCPUs (AMD EPYC).", "TASK bands of the doped cell in VASP (128 atoms): 5,839 s on 32 vCPUs (Intel Xeon).", "TASK bands of the undoped cell in VASP (128 atoms): 1,490 s on 32 vCPUs (AMD EPYC).", "LAK bands of the doped cell in VASP (128 atoms): 1,594 s on 32 vCPUs (Intel Xeon).", "LAK bands of the undoped cell in VASP (128 atoms): 1,293 s on 32 vCPUs (AMD EPYC).", "HSE06 bands of the doped cell in VASP (128 atoms): 9,853 s on 32 vCPUs (Intel Xeon).", "HSE06 bands of the undoped cell in VASP (128 atoms): 10,877 s on 32 vCPUs (AMD EPYC)."]}